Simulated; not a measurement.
{"formula": "BaTiO3", "space_group": "Pm-3m", "property": "the elastic constants, and the bulk, shear and Young's moduli, in a hybrid", "method": {"name": "small strains in a hybrid, starting from the crystal as relaxed in B3LYP", "program": "dft", "run_in": "B3LYP", "as_run": ["The DFT code strained the relaxed crystal in B3LYP. Its stresses are corrected for a coarse k-mesh by runs of r²SCAN."], "in_general": "The crystal is strained slightly along each independent direction, in the hybrid that relaxed it and its own magnetic order. Each cell's atoms are relaxed on a coarse k-mesh, and r²SCAN's change of stress on a fine one corrects for that, except in a magnetic or correlated insulator, or where a strain nearly closes r²SCAN's gap. The moduli are Hill's means at 0 K. The DFT code relaxes the crystal and each strained cell's atoms, and gives the stresses. Our own scripts combine them and fit the constants."}, "notes": ["The DFT code strained the relaxed crystal in B3LYP. Its stresses are corrected for a coarse k-mesh by runs of r²SCAN."], "structure": {"cell": {"a": 4.018}, "sites": [["Ba", "1a", 0, 0, 0], ["Ti", "1b", 0.5, 0.5, 0.5], ["O", "3c", 0, 0.5, 0.5]], "relaxed_in": "B3LYP", "starting_structure": "a calculated one from the Materials Project"}, "values": {"bulk_modulus_in_GPa": 174, "shear_modulus_in_GPa": 113, "Young's_modulus_in_GPa": 278}, "notes_on_the_results": {"notes": ["Elastic constants in GPa (atoms relaxed under strains of about 1%): C₁₁ = 293, C₁₂ = 114, C₄₄ = 132.", "A polycrystal, by Hill's mean: bulk modulus 174 GPa, shear modulus 113 GPa, Young's modulus 278 GPa, Poisson's ratio 0.23.", "Held at the hybrid's lattice and not its own, and with its atoms relaxed, r²SCAN gives a bulk modulus of 167 GPa and a shear modulus of 113 GPa."]}, "run_times": {"this_calculation": ["r²SCAN relaxation in a fixed cell for the elastic constants, 3 runs (5 atoms, 7×7×7 k-mesh, 1 step): 2 to 4 s each on 4 vCPUs (Intel Xeon), summing to 10 s.", "B3LYP relaxation in a fixed cell for the elastic constants, 2 runs (5 atoms, 5×5×5 k-mesh, 1 step): 7 s each on 16 vCPUs (AMD EPYC).", "r²SCAN single point for the elastic constants, 4 runs (5 atoms): from 2 s (5×5×5 k-mesh) to 3 s (7×7×7 k-mesh) on 4 vCPUs (Intel Xeon), summing to 10 s.", "Together these used 5.1 vCPU-minutes."]}}